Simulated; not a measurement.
{"step": "Ni(acac)* → Ni* + acac*", "covered_by": "O*, 6 in the cell, or 6.4 a nm²", "abbreviations": {"acac": "acetylacetonate, C5H7O2"}, "face": "NiAl(110)", "about": "Part of a network of reactions for the thermal atomic layer deposition of NiAl on itself. The slab was cut from the crystal at rev-vdW-DF2's lattice (a = 2.881 Å), and is 6.2 Å thick, with its lowest 50% of atoms held and Al and Ni outermost. In rev-vdW-DF2 it had the lowest surface energy of 8 endings of 5 low-index faces that aren't polar, each in its smallest cell, at chemical potentials midway between those of the film's equilibria with its two neighbouring solids. In rev-vdW-DF2's tests of this slab with Cl, CO and an adatom, a finer k-mesh than the energies' moved an energy of adsorption by up to 0.02 eV (1.2%), a wider cell (where the site was the same) by 0.01 eV (1.1%), and more held layers by 0.04 eV (2.9%), where the percentages are of those energies' mean size.", "method": "Plane-wave PAW DFT in our DFT code. rev-vdW-DF2 made the structures and vibrations, from starts that learned potentials proposed, and r²SCAN+rVV10, optB88-vdW and RPBE are single points on those structures. optB88-vdW is close kin to rev-vdW-DF2, so their agreement shows little. RPBE has no dispersion, so it binds large fragments too weakly, to the slab and to each other. A star marks what is adsorbed. Energies are electronic, with no zero-point energy unless they say so. PET-MAD ran with D3 dispersion. The slab is Al32Ni32, with its lowest 32 atoms held, in a cell of 0.94 nm² by 25 Å, with a dipole correction. Its k-mesh is 2×2 shifted for structures and 3×3 for energies, which are extrapolated from a Gaussian smearing of 0.2 eV. Each energy had a search for lower electronic states. rev-vdW-DF2's also tested for a magnet, and the other methods have spin only where it found one. In a bond or a structure the slab's atoms are marked (s) and the layer's (l), and z is from the slab's highest atom under the layer alone. Atoms count as bonded within 1.22 times the sum of their covalent radii plus 0.1 Å, and hollows of different stacking aren't told apart. Wavenumbers are with the slab held still, so by the reduced mass the stretch of a bond to one of its atoms is too low, by up to about half where that atom is much the lighter. The layer is held still too, so the stretch of a heavy atom's bond to one of its light atoms can be several times too low. The layer's copies are spectators, and whatever the equation names is added to them. Every structure has that same count, which stay whole on the slab but are arranged anew, and its energy is taken against the layer alone, as its own search arranged it, which needn't be the lowest way. What is added can squeeze the spectators into the rest of a small cell, which can cost more than on a wide face at this coverage. Only a metal atom that is added, bare or in a complex, may bond to spectators, and not if one of its ligands is their like. Any other bond to one counts as another species, and so as another step. Whether such a layer would form, or last at a process's temperature, isn't tested here. Each reactant and product is at its lowest found, in a cell of its own with the whole layer.", "the_layer_alone_in_rev-vdW-DF2": {"copies_by_their_bonds": {"O to 2 Al and 1 Ni": 6}}, "search": "The learned potential PET-MAD began 64 scans, tried tops in 112 further arrangements of the spectators, and refined the lowest. DFT tried 2 of its lowest paths, and a lower one may exist. Moves between sites, of the spectators too, are taken to be faster than the step.", "known_errors": ["Against 15 barriers of small molecules on Ru, Rh, Ir and NiAl, derived from measurements (three are those of functionals that match molecular beams, one of them RPBE), the mean absolute error was 0.41 eV (46% of the mean size) in rev-vdW-DF2, 0.50 (55%) in r²SCAN+rVV10, 0.35 (39%) in optB88-vdW and 0.16 (18%) in RPBE. On average rev-vdW-DF2 put the 7 from the gas 0.56 eV (77%) too low, the 5 splittings on the surface 0.29 eV (31%) too low and the 3 recombinations 0.28 eV (22%) too high. In rev-vdW-DF2, 29 differences between them of over 0.2 eV (0.87 on average) were 58% off, and 86% had the right sign. So rev-vdW-DF2 missed our pass mark (0.2 eV and 25%, with differences under 50% off and 85% right in sign). RPBE met it. Trends between faces are barely tested. No measured case had a halogen, a precursor or a large ligand, or was on Mo or a silicide.", "In all 26 whole reactions that were checked against tabulated enthalpies (of metal halides, carbonyls and RuO₄), all four methods put the way from the gaseous precursor to the film too far uphill, by a mean 1.6 to 1.9 eV a molecule (47% to 57% of the mean size). Their spread doesn't show this error, and how it's shared among the steps is unknown.", "That check is of clean faces. Among spectators only two values were checked, water's binding among O on Ru and CO's barrier to burning among O on Rh (with 0.44 of a layer, against the measured 0.5), and the mean absolute error was 0.18 eV (20% of the mean size) in rev-vdW-DF2, 0.33 (37%) in r²SCAN+rVV10, 0.18 (21%) in optB88-vdW and 0.27 (30%) in RPBE. These are too few for a pass.", "A lower arrangement may exist. A fragment that is no step's reactant has seldom had such a start.", "Of 161 random states and tops on covered faces, a search twice as long from another seed found one lower by over 0.1 eV for 29 (18%), by 1.12 eV at most, and only a higher one for 25. It found one for 1 of the 2 that had none.", "In 14 random cases with no spin in the narrower cells, VASP's r²SCAN+rVV10 gave the saddles' heights over their two ends within 0.008 eV of this program's on average (1.0% of their mean size), and 0.04 eV at worst."], "outcome": "The top is a saddle that was converged on DFT's forces, with a negative curvature along its mode. DFT relaxations from its two sides gave the structures before and after it. Those could stop at 0.05 eV/Å, so either may be a shelf and no true minimum.", "top_above_the_reactants_eV": {"covered": {"rev-vdW-DF2": 0.64, "r²SCAN+rVV10": 0.88, "optB88-vdW": 0.64, "RPBE": 1.24, "range": "0.60 eV, 71% of their mean size (0.24 eV without RPBE)"}, "clean": {"r²SCAN+rVV10": 1.03, "optB88-vdW": 0.6, "RPBE": 0.93}}, "top_above_the_products_eV": {"covered": {"rev-vdW-DF2": 0.36, "r²SCAN+rVV10": 0.37, "optB88-vdW": 0.33, "RPBE": 0.49, "range": "0.16 eV, 41% of their mean size (0.04 eV without RPBE)"}, "clean": {"r²SCAN+rVV10": 0.41, "RPBE": 0.47}}, "reaction_energy_eV": {"covered": {"rev-vdW-DF2": 0.28, "r²SCAN+rVV10": 0.51, "optB88-vdW": 0.31, "RPBE": 0.74, "range": "0.46 eV, 100% of their mean size (0.23 eV without RPBE)", "signs": "agree"}, "clean": {"rev-vdW-DF2": 0.27, "r²SCAN+rVV10": 0.62, "optB88-vdW": 0.2, "RPBE": 0.46}}, "rise_of_the_top_from_the_clean_face_eV": {"r²SCAN+rVV10": -0.39, "optB88-vdW": -0.46, "RPBE": 0.0, "signs": "too near zero to tell"}, "rates": {"about": "By transition-state theory, at kT/h over the highest in free energy of the top and the two sides, with no tunnelling, diffusion or count of equivalent paths. Where two fragments meet, a constant is per site, and is to be multiplied by both coverages. The adsorbate's atoms vibrate harmonically on a rigid slab, with imaginary modes and those under 50 cm⁻¹ raised to that, which understates the entropy of what is loosely bound. They leave out the layer's own vibrations and the entropy of its arrangements.", "°C": [200, 300, 400], "forward": {"rev-vdW-DF2_zero_point_change_to_the_top_eV": -0.04, "rev-vdW-DF2_prefactor_over_the_top_at_300_°C_per_s": "1.3e+12", "log10_rate_constant_per_s": {"rev-vdW-DF2": [5.7, 6.9, 7.7], "r²SCAN+rVV10": [3.2, 4.8, 5.9], "optB88-vdW": [5.7, 6.8, 7.6], "RPBE": [-0.6, 1.6, 3.2], "range": [6.3, 5.3, 4.5], "range_without_RPBE": [2.5, 2.1, 1.8]}}, "backward": {"rev-vdW-DF2_zero_point_change_to_the_top_eV": -0.02, "rev-vdW-DF2_prefactor_over_the_top_at_300_°C_per_s": "2.5e+12", "log10_rate_constant_per_s": {"rev-vdW-DF2": [8.7, 9.4, 9.8], "r²SCAN+rVV10": [8.6, 9.3, 9.8], "optB88-vdW": [9.0, 9.6, 10.0], "RPBE": [7.3, 8.2, 8.8], "range": [1.7, 1.4, 1.2], "range_without_RPBE": [0.4, 0.3, 0.2]}}}, "in_rev-vdW-DF2": {"apart": {"Ni(acac)*": "Ni to 2 Al and 2 Ni; O to 1 Al", "Ni*": "Ni to 2 Al and 2 Ni", "acac*": "O to 2 Al (×2)"}, "along_the_path": {"before": {"eV_against_the_top_on_the_structures_mesh": -0.57, "parting_Ni1–O7_Å": 2.02, "bonded": "Ni to 4 Al and 2 Ni; O to 1 Al (×2)"}, "top": {"eV_against_the_top_on_the_structures_mesh": 0.0, "parting_Ni1–O7_Å": 2.49, "bonded": "Ni to 2 Al and 2 Ni; O to 2 Al (×2)"}, "after": {"eV_against_the_top_on_the_structures_mesh": 0.0, "parting_Ni1–O7_Å": 2.66, "bonded": "Ni to 2 Al and 2 Ni; O to 2 Al (×2)"}}, "at_the_top": {"bonds_to_the_slab_Å": {"Ni1–Al(s)": [2.35, 2.38], "Ni1–Ni(s)": [2.35, 2.38], "O7–Al(s)": [2.09, 2.12], "O15–Al(s)": [2.02, 2.15]}, "own_bonds_Å": {"C2–C6": 1.49, "C6–O7": 1.33, "C6–C8": 1.4, "C8–C10": 1.4, "C10–C11": 1.49, "C10–O15": 1.32}, "bader_charge_e": -1.6, "bader_charges_e": {"Ni1": -0.55, "C2": 0.01, "C6": 0.63, "O7": -1.34, "C8": 0.0, "C10": 0.64, "C11": 0.01, "O15": -1.35}, "work_function_eV": {"the_layer_alone": 5.46, "with_it": 3.81}, "wavenumbers_cm-1": "55 72 86 96 124 146 150 162 165 172 176 206 212 271 383 421 506 523 608 638 795 910 918 994 996 1006 1013 1148 1263 1277 1351 1352 1370 1412 1413 1425 1453 1521 2917 2918 2977 2977 3046 3048 3114", "to_the_nearest_spectators_Å": ["H12–O(l) 2.40", "C10–O(l) 3.04", "C6–O(l) 3.06"], "structure_Å": "Ni1 0.00 0.00 1.23; C2 4.03 0.12 3.16; H3 4.91 0.18 2.49; H4 4.34 -0.31 4.11; H5 3.67 1.15 3.30; C6 2.98 -0.70 2.50; O7 2.47 -0.19 1.38; C8 2.53 -1.91 3.02; H9 2.99 -2.24 3.95; C10 1.55 -2.76 2.48; C11 1.13 -4.03 3.13; H12 1.40 -4.88 2.48; H13 0.04 -4.05 3.25; H14 1.62 -4.16 4.11; O15 0.93 -2.46 1.35; Al(s) 1.49 -1.13 -0.25; Al(s) -1.77 1.18 0.24; Ni(s) -1.00 -1.09 -0.64; Ni(s) 0.64 1.24 -0.66; Al(s) 3.06 1.20 -0.08; Al(s) -0.18 -3.38 -0.07; O(l) 1.68 -6.52 0.75; O(l) 3.45 -4.29 0.68; O(l) 5.12 -1.91 0.68"}}, "doubts": ["Some of these results are doubtful; see the notes after them."], "notes_on_the_results": {"doubts": ["Ni(acac)*, with the layer, moves an atom of the slab by about 1.26 Å, so it doesn't simply lie on the face as that was cut.", "On a rigid slab the saddle has no imaginary mode, so its lowest one is left out of the rates."]}, "run_times": ["a search for a fragment's layers with the learned potential PET-MAD (80 atoms): 1,300 s on 16 vCPUs (AMD EPYC).", "anneals by molecular dynamics, and relaxations with a learned potential, and not DFT (70 atoms): 71 s on one shared H100.", "relaxations with a learned potential, and not DFT (70 atoms): 1 s on one shared H100.", "rev-vdW-DF2 relaxation of a slab in our DFT code, 5 runs (70 atoms): 24 to 39 s each on 16 vCPUs (AMD EPYC).", "rev-vdW-DF2 single point on a slab in our DFT code, with a search for lower electronic states, 4 runs (70 to 85 atoms): 46 to 603 s each on 16 vCPUs (AMD EPYC, Intel Xeon).", "a search for a fragment's poses with the learned potential PET-MAD (79 atoms): 766 s on 16 vCPUs (AMD EPYC).", "a search for a step's saddles with the learned potential PET-MAD, 2 runs (79 to 85 atoms): 2,181 to 5,111 s each on 16 vCPUs (AMD EPYC, Intel Xeon).", "a search for a fragment's poses among spectators with the learned potential PET-MAD (85 atoms): 487 s on 16 vCPUs (AMD EPYC).", "rev-vdW-DF2 search for a saddle and its ends in our DFT code, with the learned potential PET-MAD choosing the steps (85 atoms): 2,784 s on 16 vCPUs (AMD EPYC).", "r²SCAN+rVV10 single point on a slab in our DFT code, with a search for lower electronic states, 2 runs (70 to 85 atoms): 104 to 155 s each on 16 vCPUs (Intel Xeon).", "optB88-vdW single point on a slab in our DFT code, with a search for lower electronic states, 2 runs (70 to 85 atoms): 64 to 87 s each on 16 vCPUs (Intel Xeon).", "RPBE single point on a slab in our DFT code, with a search for lower electronic states, 2 runs (70 to 85 atoms): 30 to 73 s each on 16 vCPUs (AMD EPYC, Intel Xeon).", "rev-vdW-DF2 force constants of an adsorbate by finite differences in our DFT code, 3 runs (85 atoms): 490 to 1,103 s each on 16 vCPUs (AMD EPYC, Intel Xeon)."]}